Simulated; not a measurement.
{"formula": "CaCd2Sb2", "space_group": "P-3m1", "property": "band gap under pressure", "method": {"name": "r²SCAN+rVV10, from cells of slightly less and more volume with the shape and atoms relaxed, at 0 K", "program": "dft", "known_error": "In our tests of r²SCAN on nine mostly stiff crystals without moments, the gap's dE/d ln V was on average 1.0 eV from the measured one and its dE/dP 7 meV per GPa, though a soft crystal's error per GPa can be many times that."}, "notes": ["The slopes leave out spin–orbit coupling, which can change them.", "The remaining notes are on the crystal's structure and ground state.", "Without spin–orbit coupling, a narrow gap in r²SCAN+rVV10 of a compound of Sb, Te, Hg or Tl can be too wide as well as too narrow.", "With spin–orbit coupling a gap in r²SCAN+rVV10 is usually too narrow, so it needn't be nearer the real one than the gap without."], "structure": {"cell": {"a": 4.656, "c": 7.568}, "sites": [["Ca", "1a", 0, 0, 0], ["Cd", "2d", "1/3", "2/3", 0.3706], ["Sb", "2d", "1/3", "2/3", 0.7633]], "relaxed_in": "r²SCAN+rVV10", "starting_structure": "a measured one from the Crystallography Open Database"}, "values": {"gap_slope_with_pressure_meV_per_GPa": 49.0, "gap_slope_with_log_volume_eV": -2.28, "least_direct_gap_slope_with_log_volume_eV": -2.54, "hydrostatic_bulk_modulus_GPa": 46.5}, "ground_state": {"method": "r²SCAN+rVV10", "program": "dft", "energy_above_hull_meV_per_atom": 0, "band_gap_eV": 0.56, "band_gap_with_spin_orbit_eV": 0.34, "magnetic_order": "none"}, "notes_on_the_results": {"notes": ["With 2% less and more volume (steps of 0.02 in ln V), and the shape and atoms relaxed, the pressure changes by +0.97 and −0.89 GPa, which is a bulk modulus of 46.5 GPa. Each 1% of volume changes a by 0.30% and c by 0.41%.", "The r²SCAN+rVV10 gap changes by +46 meV when squeezed and by −45 meV when stretched, so dE/d ln V is −2.28 eV and dE/dP is 49.0 meV per GPa.", "The least direct gap changes by +51 meV when squeezed and by −50 meV when stretched, so its dE/d ln V is −2.54 eV and its dE/dP is 54.8 meV per GPa."]}, "run_times": {"this_property": ["r²SCAN+rVV10 relaxation in a fixed cell, 4 runs (5 atoms, 320 k-points): from 11 s (2 steps) to 14 s (3 steps) on 4 vCPUs (AMD EPYC), summing to 49 s.", "r²SCAN+rVV10 relaxation in a fixed cell (5 atoms, 320 k-points, 1 step): 5 s on 16 vCPUs (AMD EPYC).", "r²SCAN+rVV10 single point with band energies, 3 runs (5 atoms, 196 k-points): from 7 s to 9 s (both of those: bands at 48 k-points) on 4 vCPUs (AMD EPYC), summing to 24 s.", "Together these used 6.2 vCPU-minutes."]}}